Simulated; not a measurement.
{"formula": "NaSrTaS4", "space_group": "P2_1/m", "property": "spin–orbit splittings at the band edges", "method": {"name": "r²SCAN with spin–orbit coupling", "program": "dft", "known_error": "In our tests on 11 semiconductors with no atom heavier than tellurium, r²SCAN's split-off energies were typically 5% under the measured ones (in Carrier and Wei, arXiv:cond-mat/0403409), while its gaps are usually too narrow, and its spin splittings have had only one test against measurement (Sakano et al., arXiv:1205.3005)."}, "notes": ["The bands, and so the gap, were made self-consistent with spin–orbit coupling, with no atom moved.", "The crystal has an inversion, which with time reversal keeps every level twofold, so no band's spins are split.", "Coordinates of k are in the reciprocal axes of the conventional cell.", "The remaining notes are on the crystal's structure and ground state.", "The gap in r²SCAN+rVV10 is typically 20 to 30% too narrow, by our tests."], "structure": {"cell": {"a": 6.746, "b": 6.8, "c": 8.117, "beta": 108.02}, "sites": [["Na", "2e", 0.2165, 0.25, 0.049], ["Sr", "2e", 0.256, 0.25, 0.5612], ["Ta", "2e", 0.7624, 0.25, 0.1876], ["S", "2e", 0.5677, 0.25, 0.3721], ["S", "2e", 0.5778, 0.25, 0.905], ["S", "4f", 0.0098, 0.0056, 0.7462]], "relaxed_in": "r²SCAN+rVV10", "starting_structure": "a calculated one from the Alexandria database"}, "values": {"r²SCAN_gap_without_the_coupling_eV": 2.57, "r²SCAN_gap_with_the_coupling_eV": 2.57, "valence_top_at": "near k = (0.5, 0, −0.33)", "conduction_bottom_at": "Γ", "valence_spin_splitting_meV": 0, "valence_spin_splitting_coefficient_α_eV_Å": 0, "conduction_spin_splitting_meV": 0, "conduction_spin_splitting_coefficient_α_eV_Å": 0}, "ground_state": {"method": "r²SCAN+rVV10", "program": "dft", "energy_above_hull_meV_per_atom": 24, "magnetic_order": "none"}, "notes_on_the_results": {"notes": ["Without the coupling, neither edge is a threefold level that lies clear of the other bands, so no split-off energy is given."]}, "run_times": {"this_property": ["r²SCAN single point (14 atoms, 24 k-points): 11 s on 4 vCPUs (Intel Xeon).", "r²SCAN single point (14 atoms, 120 k-points): 11 s on 16 vCPUs (Intel Xeon).", "r²SCAN single point with band energies (14 atoms, 24 k-points, bands at 85 k-points): 11 s on 16 vCPUs (Intel Xeon).", "r²SCAN single point with band energies, 3 runs (14 atoms, 24 k-points): from 11 s (bands at 10 k-points) to 17 s (bands at 22 k-points) on 4 vCPUs (Intel Xeon), summing to 40 s.", "r²SCAN+SOC single point with band energies (14 atoms, 24 k-points, with a search for the band edges over many further k-points): 20 s on 16 vCPUs (AMD EPYC).", "Together these used 15 vCPU-minutes."]}}